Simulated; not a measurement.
{"formula": "Li2AgNbS4", "space_group": "Pmn2_1", "property": "effective masses", "method": {"name": "r²SCAN without spin–orbit coupling or phonons, as the bare bands' conductivity masses, averaged over each edge's carriers at 300 K", "program": "The DFT code and BoltzTraP2 26.3.1", "known_error": "We have no test on bands as narrow as its holes', whose masses depend strongly on the functional, and whose real carriers often hop as small polarons, while in our tests the electrons' masses of 12 semiconductors were 8% off HSE06's."}, "notes": ["A carrier's mass is the harmonic mean over directions.", "The distance to the next band is the least at one k-point, among the states within 0.1 eV of the edge.", "Coordinates of k are in the reciprocal axes of the conventional cell.", "The remaining notes are on the crystal's structure and ground state.", "r²SCAN puts Cu's and Ag's filled d levels too high, so such a compound's gap is typically 0.6 to 1.1 eV too narrow, and can close."], "structure": {"cell": {"a": 7.933, "b": 6.874, "c": 6.541}, "sites": [["Li", "4b", 0.2475, 0.1679, 0], ["Ag", "2a", 0, 0.3485, 0.4939], ["Nb", "2a", 0, 0.6744, 0.0022], ["S", "2a", 0, 0.3559, 0.1061], ["S", "2a", 0, 0.6897, 0.6538], ["S", "4b", 0.2358, 0.8288, 0.1226]], "relaxed_in": "r²SCAN", "starting_structure": "a calculated one from the Alexandria database"}, "values": {"electron_mass_mₑ": 2.8, "electron_masses_by_direction_mₑ": {"along a": 1.6, "along c": 2.9, "along b": 8.0}, "electron_density_of_states_mass_mₑ": 5.8, "effective_density_of_conduction_states_at_300_K_per_cm3": 3.5e+20, "conduction_bottom_at": "near k = (0, 0.5, 0.3)", "distance_to_the_next_conduction_band_eV": 0.0, "hole_mass_mₑ": 3.4, "hole_masses_by_direction_mₑ": {"along b": 2.8, "along c": 3.0, "along a": 5.2}, "hole_density_of_states_mass_mₑ": 3.1, "effective_density_of_valence_states_at_300_K_per_cm3": 1.4e+20, "valence_top_at": "zone-boundary point k = (0, 0.5, 0)", "distance_to_the_next_valence_band_eV": 0.0}, "ground_state": {"method": "r²SCAN", "program": "dft", "energy_above_hull_meV_per_atom": 9, "magnetic_order": "none"}, "run_times": {"this_property": ["r²SCAN single point with band energies, 6 runs (16 atoms, 36 k-points): from 13 s (bands at 36 k-points) to 1.9 min (bands at 320 k-points) on 16 vCPUs, summing to 4.3 min.", "r²SCAN single point with band energies (16 atoms, 36 k-points, bands at 1 k-point): 20 s on 4 vCPUs (Intel Xeon).", "BoltzTraP2, band interpolation and Boltzmann transport (16 atoms, 8 bands, 583 irreducible k-points): 15 s on 4 vCPUs (AMD EPYC).", "Together these used 71 vCPU-minutes."]}}